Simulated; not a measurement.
{"formula": "Au2P7", "space_group": "C2/m", "property": "relaxed structure and formation energy", "method": {"name": "r²SCAN", "program": "dft", "known_error": "On compounds other than oxides and halides in our tests, it missed measured formation enthalpies by 0.06 eV per atom and volumes by 1.6% on average. Its competing phases and elements may have used any of our builds. Put on one zero, their energies agreed within 0.13 meV per atom in nine of ten, but about one magnetic run in fifty ended in another state."}, "notes": ["A learned potential took the relaxation's first steps, and DFT finished it. No distortion of lower symmetry was looked for, except any that an order of spins or orbitals brings, so the crystal may be unstable against one.", "The values with spin–orbit coupling rest on a further run, with no atom moved. All the others leave it out.", "The hull is built from a list of measured and predicted phases of these elements, in the same method. Most of those were relaxed by a learned potential and then loosely by DFT, which in a few left the potential's cell as it was.", "In our tests the cohesive energies of 22 transition metals missed by 0.4 eV per atom on average, and a compound carries its elements' errors in proportion.", "A label such as Au1 counts that element's sites, in the structure's order.", "The formation energy is relative to fcc Au and black P (measured enthalpies usually start from red P or else from white P, which lies higher).", "Our list of phases has no other structure of this formula, so none was compared."], "caution": "Some of these results are doubtful; see the notes after them.", "structure": {"cell": {"a": 13.214, "b": 7.509, "c": 15.033, "beta": 108.65}, "sites": [["Au", "4i", 0.0593, 0, 0.3012], ["Au", "4i", 0.155, 0, 0.9736], ["Au", "4i", 0.2713, 0, 0.5715], ["Au", "4i", 0.4184, 0, 0.2063], ["P", "4i", 0.116, 0, 0.8025], ["P", "4i", 0.2372, 0, 0.3999], ["P", "4i", 0.3518, 0, 0.0393], ["P", "4i", 0.4662, 0, 0.6344], ["P", "8j", 0.0127, 0.2565, 0.5758], ["P", "8j", 0.0901, 0.273, 0.0218], ["P", "8j", 0.1263, 0.3479, 0.1725], ["P", "8j", 0.1892, 0.247, 0.6258], ["P", "8j", 0.2042, 0.2344, 0.7789]], "relaxed_in": "r²SCAN", "before_relaxation": {"source": "a guess, made by putting other elements into another crystal's structure, and relaxing or resizing it with learned potentials", "space_group": "C2/m", "cell": {"a": 13.212, "b": 7.554, "c": 14.947, "beta": 108.47}, "sites": [["Au", "4i", 0.0552, 0, 0.3122], ["Au", "4i", 0.1557, 0, 0.9741], ["Au", "4i", 0.269, 0, 0.5704], ["Au", "4i", 0.4266, 0, 0.2053], ["P", "4i", 0.1167, 0, 0.8007], ["P", "4i", 0.2367, 0, 0.3991], ["P", "4i", 0.3532, 0, 0.038], ["P", "4i", 0.4661, 0, 0.631], ["P", "8j", 0.0156, 0.257, 0.5767], ["P", "8j", 0.0888, 0.2725, 0.0218], ["P", "8j", 0.1235, 0.3488, 0.1721], ["P", "8j", 0.192, 0.2491, 0.6275], ["P", "8j", 0.2057, 0.2348, 0.78]]}}, "values": {"formation_energy_eV_per_atom": -0.078, "energy_above_hull_meV_per_atom": 18, "cohesive_energy_eV_per_atom": 3.47, "band_gap_eV": 0.67, "gap_is_direct": true, "least_direct_gap_eV": 0.67, "density_g_per_cm3": 5.74, "volume_Å3_per_atom": 19.63, "magnetic_order": "none", "formation_energy_with_spin_orbit_eV_per_atom": -0.082, "band_gap_with_spin_orbit_eV": 0.63, "least_direct_gap_with_spin_orbit_eV": 0.63, "dimensions_of_bonding": 3, "is_polar": false, "nearest_neighbours_Å": {"P–P": 2.19, "Au–P": 2.34}, "neighbours": {"Au1": "4 P (1 at 2.34, 1 at 2.35 and 2 at 3.03 Å, the nearest two 178° apart) [AuP₄, with angles of 79, 88, 93 and 178°; 2 more P at 3.53 Å]", "Au2 and Au3": "4 P at 2.42 to 2.47 Å [AuP₄ tetrahedron, angles 100 to 116°]", "Au4": "6 P (4 at 2.38 to 2.62 and 2 at 3.16 Å) [2 more P at 3.61 Å]", "P1, P2, P3 and P4": "2 P at 2.19 to 2.22 Å and 2 Au at 2.34 to 2.47 Å", "P5": "3 P (2 at 2.20 and 1 at 2.21 Å) and 1 Au at 3.03 Å", "P6, P8 and P9": "3 P at 2.19 to 2.26 Å and 1 Au at 2.42 to 2.62 Å", "P7": "3 P (1 at 2.21, 1 at 2.23 and 1 at 2.28 Å) and 1 Au at 3.16 Å"}, "lowest_mixture_of_other_formulas": [{"formula": "AuP10", "space_group": "P-1", "share_of_atoms": 0.575, "formation_energy_eV_per_atom": -0.045, "structure_is_by_analogy": true}, {"formula": "Au2P3", "space_group": "C2/m", "share_of_atoms": 0.425, "formation_energy_eV_per_atom": -0.166, "structure_is_from": "the Materials Project"}], "energy_above_that_mixture_meV_per_atom": 18}, "notes_on_the_results": {"notes": ["With a gap as narrow as this crystal's, r²SCAN can put the wrong valley lowest, as it does in Ge.", "Through their 4 P, Au1 to Au3 each share corners with 2 Au (Au–P–Au 114 to 130°). Through its 6 P, Au4 shares corners with 2 Au (Au–P–Au 114 to 130°).", "The relaxed crystal is itself among the listed phases, one built by analogy with a form of Cu₂P₇.", "No moments survive from a start with parallel spins.", "The band gap is direct, at Γ.", "At its size, the gap in r²SCAN is typically 20 to 40% too narrow, by our tests, and can be under half the real one."]}, "run_times": {"relaxation_and_ground_state": ["The learned potential PET-MAD, first guess at the structure, which DFT may not use (36 atoms): 12 s on 4 vCPUs (AMD EPYC).", "r²SCAN single point, 4 runs (36 atoms): from 7 s (24 k-points) to 18 s (72 k-points) on 16 vCPUs (AMD EPYC), summing to 44 s.", "r²SCAN relaxation (36 atoms, 36 k-points, 8 steps): 25 s on 16 vCPUs (AMD EPYC).", "r²SCAN single point with band energies, 3 runs (36 atoms, 32 k-points): from 18 s (bands at 20 k-points) to 20 s (bands at 77 k-points) on 16 vCPUs (AMD EPYC), summing to 56 s.", "r²SCAN+SOC single point with band energies (36 atoms, 24 k-points, bands at 11 k-points): 26 s on 16 vCPUs (AMD EPYC).", "Together these used 41 vCPU-minutes."]}}